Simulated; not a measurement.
{"formula": "Sc2Zn2Al", "space_group": "Immm", "property": "optical response and colour of a metal", "method": {"name": "r²SCAN", "program": "dft", "known_error": "In our tests on 21 metals, its reflectance near 633 nm missed the measured one by 4 percentage points in the median, but by 19 to 28 in copper, TiN and AuAl₂, and in an earlier test by 38 in VN."}, "notes": ["The spectrum is that of independent particles, without local fields or spin–orbit coupling. The free electrons' damping isn't calculated, but taken as 0.1 eV. The transitions between bands are smeared by 0.1 eV, and their lifetimes, which would smooth peaks and dips, are left out.", "A reflectance is a flat surface's at normal incidence, and the colour is that of its mirror reflection in daylight. They and ε are means over polarisations. The film is free-standing and has that mean ε, and the sunlight is AM1.5G. The sphere is far smaller than the wavelength, and a value for a range is a mean over photon energy.", "These are the figures of the magnetic order that is given, and can change much with that order. The plasma energy and colour can be far off if the moments are false.", "The lowest plasmon is taken as the first energy at which ε₁ rises through zero with an ε₂ under 2, or under 5 if that zero is sharp. The strongest peak of energy loss can lie far higher. Over 8 eV ε₁ often grazes zero, so the plasmon can be many eV wide, and another zero could have counted. Its energy hasn't been tested against measurement."], "caution": "The crystal's structure or ground state is in some doubt; see the notes after the results.", "structure": {"cell": {"a": 4.103, "b": 5.345, "c": 8.444}, "sites": [["Sc", "4i", 0, 0, 0.2973], ["Zn", "4g", 0, 0.2728, 0], ["Al", "2b", 0, 0.5, 0.5]], "relaxed_in": "r²SCAN", "starting_structure": "a calculated one from the Alexandria database"}, "values": {"unscreened_plasma_energy_of_free_electrons_eV": 4.27, "least_unscreened_plasma_energy_over_polarisations_eV": 3.28, "polarisation_of_plasmon_and_onset": "along a", "lowest_plasmon_eV": 13.75, "interband_onset_eV": null, "reflectance_percent": {"450 nm": 43, "550 nm": 54, "633 nm": 58, "650 nm": 59}, "permittivity_at_633_nm": {"ε1": -6.6, "ε2": 12}, "interband_ε2": {"0.5 eV": 64, "0.75 eV": 58, "1 eV": 38, "1.25 eV": 25, "1.5 eV": 19, "2 eV": 12, "3 eV": 7.4, "5 eV": 9.7}, "plasmonic_quality_−ε1/ε2_at_633_nm": 0.54, "colour_CIELAB": {"L*": 78, "a*": 1, "b*": 10, "C*": 10}, "sunlight_absorbed_by_an_opaque_piece_percent": 39, "daylight_through_a_10_nm_film_percent": 38, "width_of_hyperbolic_range_eV": 0.0, "absorption_of_a_small_sphere_in_water_um2_per_um3": {"400 to 700 nm": 25, "700 to 1350 nm": 5.8}, "mean_interband_ε2_from_800_to_2500_nm": 40}, "ground_state": {"method": "r²SCAN", "program": "dft", "energy_above_hull_meV_per_atom": 82, "magnetic_order": "ferromagnetic", "kind_of_order_is_decided_in_this_method": false}, "notes_on_the_results": {"notes": ["The free electrons' plasma energy is 4.27 eV (4.9 along a, 4.5 along b and 3.3 along c). The plasmon is given for light polarised along a, where the crystal conducts best. That polarisation's ε₁ first rises through zero at 2.64 eV, but with an ε₂ of 7.1 that is too damped to count as a plasmon. The lowest zero that is sharp, or has little loss, is the plasmon at 13.75 eV.", "Up to 8 eV, the mean ε₂ of the transitions between bands has a local peak of 12 at 5.4 eV. For light polarised along a, the ε₂ of the transitions between bands is already over 1 at 0.3 eV, the lowest energy that is looked at, so no onset is given. A clear window, in which it stays under 1 just above the plasmon, is looked for only where the plasmon lies under 5 eV.", "At 633 nm, by axis, ε is −6.8 + 11i along a, −12 + 14i along b and −1.1 + 11i along c. Depending on the polarisation, it reflects 60% along a, 69% along b and 46% along c, a contrast of 22 points by the unrounded values.", "The absorption of a small sphere of it in water has no strong, clear peak between 0.5 and 5 eV. The sphere's plasmon needs ε₁ near −3.5 and a small ε₂.", "From 2.21 eV to 3.43 eV, ε₁ is negative for one polarisation and positive for another, and that is the widest of several such stretches. But to count as hyperbolic it has to be larger in size than ε₂ in both, and no such range is 0.05 eV wide. Within that stretch it comes nearest at 3.11 eV, where ε is 3.4 + 7.8i along a, −2.8 + 6.3i along b and 1.3 + 7.6i along c.", "The remaining notes are on the crystal's structure and ground state.", "The magnetic order is undecided, since the lowest states are too close to rank with confidence. DFT often gives a metal weak moments that the real one lacks, so this one's may not be real."]}, "run_times": {"this_property": ["r²SCAN single point with independent-particle optics (5 atoms, 960 k-points, 240-point k-mesh for the optics, 65 bands, k·p interpolation between the k-points, spin-polarised): 3.1 min on 4 vCPUs (Intel Xeon)."]}}